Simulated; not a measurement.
{"formula": "NaSr4B3N6", "space_group": "Im-3m", "property": "orbital make-up of the electronic states", "method": {"name": "r²SCAN, with Löwdin's projections of the states", "program": "our DFT code", "known_error": "In our tests on 61 crystals, our DFT code and VASP agreed within 0.05 eV on a centre and 1 point on a share nine times in ten, but another choice of orbitals often changes a share by 10 to 60% of itself, and typically moves a centre by 0.1 eV, or by 0.3 for an early metal's d and 0.7 for a metal's p."}, "notes": ["Our DFT code projects the states on free atoms' orbitals, made orthogonal by Löwdin's method, and our own script averages over energy, so counts and shares are approximate.", "A shell's centre is the mean energy of the middle 80% of its filled states, over all its element's atoms, and its marks are the means around their 10% and 90% points. Its count includes its share of the bonds, so a formally empty shell has one too.", "What a shell has below the lowest energy that is counted, as in the 2s bands of N, O and F, is left out, so its count can be short.", "Energies are from the valence-band top, and states are counted down to −12 eV. A shell may have gaps between its marks, so its centre is a mean and needn't be a level. Weight in a distant band can pull a mark far out, and the centre too.", "The shares of the highest filled and the lowest empty state are means over any states that are degenerate with them. Those within 0.3 eV can differ, since a flatter band nearby can outweigh that state.", "The empty d shell of Sr is projected on for the shares, and not for the counts.", "The d shell of Sr is wide enough to take in part of the neighbours' states, so its weight in the filled states can be too high.", "The remaining notes are on the crystal's structure and ground state.", "The gap in r²SCAN is typically 20 to 30% too narrow, by our tests."], "caution": "Some of these results are doubtful; see the notes after them.", "values": {"filled_shells": {"B 2p": {"electrons_per_atom": 1.6, "centre_eV": -3.1, "lower_mark_eV": -3.7, "upper_mark_eV": -2.6}, "N 2p": {"electrons_per_atom": 4.4, "centre_eV": -2.21, "lower_mark_eV": -4.0, "upper_mark_eV": -0.5}}, "shares_within_0.3_eV_of_the_valence_band_top_percent": {"N 2p": 92, "Sr 4d": 4, "B 2p": 1, "the rest": 3}, "shares_within_0.3_eV_of_the_conduction_band_bottom_percent": {"Sr 4d": 20, "N 2p": 8, "the rest": 72}, "shares_of_the_highest_filled_state_percent": {"N 2p": 97, "the rest": 3}, "shares_of_the_lowest_empty_state_percent": {"Sr 4d": 19, "N 2p": 6, "the rest": 75}}, "structure": {"cell": {"a": 7.536}, "sites": [["Na", "2a", 0, 0, 0], ["Sr", "8c", 0.25, 0.25, 0.25], ["B", "6b", 0, 0.5, 0.5], ["N", "12e", 0.3222, 0, 0]], "relaxed_in": "r²SCAN", "starting_structure": "a measured one from the Crystallography Open Database"}, "ground_state": {"method": "r²SCAN", "program": "our DFT code", "energy_above_hull_meV_per_atom": 0, "magnetic_order": "none"}, "notes_on_the_results": {"notes": ["The rest of the states lies in shells that aren't named, such as most elements' outer s, or in no orbital, as between the atoms. At the conduction-band bottom it is so large that the named shells are a poor description. Most metals' empty p shells aren't projected on, so their neighbours' counts and shares take in part of that weight."]}, "run_times": {"this_property": ["Our DFT code, r²SCAN single point with density of states, 2 runs (14 atoms, 5×5×5 k-mesh, 11×11×11 k-mesh for the density of states): 7 to 8 s each on 16 vCPUs (AMD EPYC).", "Of these, the runs added for the analysis of the shells (methods run: r²SCAN) used 1.9 vCPU-minutes.", "Of these, the runs added for the analysis of the band edges (methods run: r²SCAN) used 2.1 vCPU-minutes.", "A calculation may also rest on runs that weren't added for it."]}}